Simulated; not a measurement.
{"formula": "PbCuAsO4", "space_group": "P-1", "property": "refractive index and optical absorption", "method": {"name": "r²SCAN by independent particles, moved to HSE06's gap, without excitons, local fields, phonons or spin–orbit coupling", "program": "dft", "known_error": "In our tests on 54 crystals with direct gaps over 1.2 eV, it missed the refractive index measured below the gap by 3% on average, while Abbe numbers were about a quarter too high, and absorption near the edge was often only half the measured."}, "notes": ["Local fields, which are strong in a molecule or a molecular ion, would lower the index most along its bonds, and can halve the birefringence. If p, d or f levels of Pb form a band edge, spin–orbit coupling mixes them, which can brighten a weak or forbidden transition, though not one that parity forbids, and can shrink the spread between polarisations.", "The onsets share the error of HSE06's gap. In our tests on 56 compounds of Tl, Pb or Bi, HSE06 without spin–orbit coupling missed the measured gap by 0.5 eV on average, and was usually too wide.", "Coordinates of k are in the reciprocal axes of the conventional cell.", "The remaining notes are on the crystal's structure and ground state.", "r²SCAN binds monovalent Cu in oxides too weakly against divalent Cu and the metal, by about 0.1 eV for each Cu atom in our test against measurement. So it makes Cu₂O unstable against CuO and Cu, though the real one is stable.", "r²SCAN puts Cu's and Ag's filled d levels too high, so such a compound's gap is typically 0.8 to 1.5 eV too narrow, and can close.", "With spin–orbit coupling a gap in r²SCAN is usually too narrow, so it needn't be nearer the real one than the gap without."], "caution": "Some of these results are doubtful; see the notes after them.", "structure": {"cell": {"a": 4.865, "b": 5.847, "c": 7.996, "alpha": 78.23, "beta": 74.97, "gamma": 84.06}, "sites": [["Pb", "2i", 0.0645, 0.2917, 0.3203], ["Cu", "2i", 0.377, 0.809, 0.9945], ["As", "2i", 0.4231, 0.2007, 0.6853], ["O", "2i", 0.2249, 0.3727, 0.5604], ["O", "2i", 0.2354, 0.9664, 0.8088], ["O", "2i", 0.2702, 0.9059, 0.4368], ["O", "2i", 0.4907, 0.3672, 0.8213]], "relaxed_in": "r²SCAN", "starting_structure": "a calculated one from the Materials Project"}, "values": {"refractive_index_at_long_wavelengths": 2.02, "electronic_permittivity": 4.07, "refractive_index_at_589_nm": 2.08, "refractive_index_at_589_nm_by_polarisation": {"at 41° from c": 2.01, "at 47° from a": 2.11, "at 14° from b": 2.12}, "birefringence_at_long_wavelengths": 0.082, "birefringence_at_589_nm": 0.107, "abbe_number": 20, "onset_of_direct_absorption_at_1_per_μm_eV": 3.47, "onset_above_band_gap_eV": 0.18, "onset_of_direct_absorption_at_10_per_μm_eV": 4.24, "direct_absorption_at_589_nm_per_μm": 0, "efficiency_of_an_ideal_solar_cell_0.5_μm_thick_by_direct_absorption_percent": 1.3}, "ground_state": {"method": "r²SCAN", "program": "dft", "energy_above_hull_meV_per_atom": 5, "magnetic_order": "none"}, "notes_on_the_results": {"notes": ["Every transition is moved up by 1.09 eV, which makes the least direct gap 3.41 eV, as in HSE06. The band gap in HSE06 is 3.29 eV, and without phonons nothing is absorbed between the two.", "The transition across r²SCAN's least direct gap, at the zone-boundary point k = (0.5, 0, 0), is weak: its Kane energy 2|p|²/m is 0.30 eV, as a mean over polarisations. The first transition at that point whose mean Kane energy is 1 eV or more lies 2.24 eV higher.", "Some polarisation reaches 1 per μm at 3.41 eV, and at 3.86 eV all of them do, a spread of 0.45 eV. The first polarisation lies at 50° from a and the last at 41° from c, 83° apart.", "Up to 10 eV, the mean ε₂, smoothed, has a peak of 4.7 at 7.4 eV.", "Spin–orbit coupling, which is left out, narrows the least direct gap by 0.22 eV, and may move the onsets by as much."]}, "run_times": {"this_property": ["HSE06 single point with band energies (14 atoms, 60 k-points, bands at 9 k-points): 40 s on 16 vCPUs (AMD EPYC).", "r²SCAN single point with independent-particle optics, 2 runs (14 atoms, 84 k-points): 30 s (1 k-point for the optics, 21 empty bands) and 6.3 min (45 empty bands) on 4 vCPUs (AMD EPYC).", "Together these used 38 vCPU-minutes."]}}